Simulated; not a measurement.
{"series": "Added Cl atoms in amorphous In–Ga–Zn oxides with In:Ga = 1:1", "what_changes": "Zn's share of the cations, and the rate of cooling where the members' names differ in it", "about": "These values are gathered from the members' own records, and the series may have further members that aren't given here. A pair of members is compared in the methods that have both. The methods disagree on it if two put it in opposite orders, each by more than any stated margin, and it's otherwise too close to tell if one is within that margin. Signs are counted likewise. A percentage is null where the mean size is within the margin. Agreement between methods doesn't show that they're right.", "quantities": [{"quantity": "the mean over sites of the barrier of the lowest hop found at charge −1 (Cl moves to another place), in eV", "methods_and_checks": ["Plane-wave PAW DFT in our DFT code, in periodic amorphous cells of about 72 metal atoms that a learned potential quenched and r²SCAN relaxed. r²SCAN found the structures, and the hybrids are single points there. DD-PBE0 has 1/ε∞ of exact exchange, and HISS is a double range-separated hybrid. Each site is an O that was chosen at random, apart from its cell's others. \"HSE06, relaxed\" is no single point, but has each structure converged again in HSE06. At each charge DFT relaxed starting structures about the site. Where a first round of those gave a form of the wanted sort, with an even number of electrons, a learned potential proposed more. The lowest form of that sort was taken, which needn't be the lowest in the cell. Where hops were searched, it then settled, step by step, into any lower minimum that it reaches with its charge kept, either over less than 0.2 eV or, if that minimum is no hop away, by a way no higher than its lowest hop. The film wasn't annealed about it. Only the ion Cl⁻ was searched, between the film's atoms or in the place of an O that it pushes out. The first starts lay within about 3.5 Å of the chosen O, and were followed wherever they relaxed to. A hop moves the defect by over 1.5 Å, or changes which anions are bonded to each other. It keeps its charge all the way, and in r²SCAN has a barrier back of at least 0.15 eV. Ways on which the charge leaves for a band weren't aimed at, and don't count. A move of under 2.5 Å counts only if the ion both loses a metal and gains one. Changing places with an O was hardly searched. A hop may only cross the void that it's in, and leaving that can take several times as much, so the lowest doesn't show how mobile it is. A hop's barrier is r²SCAN's highest saddle over the start, with no zero-point energy or correction for images. Where it has several, those within 0.1 eV of that one were tested too, and some lower ones, as where its prefactor is large. Its rate adds the waiting time over any of them that lengthens the wait by a quarter or more in some method. An untested one may still be the slowest. A rate is along that one way, and counts no time in any minimum but the start. A hop's end may fall further. A single hop may be undone, so these aren't the activation energies of diffusion. A hop is a site's lowest of its sort in r²SCAN, even where the defect would sooner ionise. A site has no value where none of that sort was converged, and may have none where its search suggests a lower one, so those that have one needn't be typical. Nor has it one in a method in which the hop is shallow, with a filled level at its start or a counted saddle over the conduction edge or within 0.3 eV of it. Of a site's hops that end with the same sort of bonds among anions, only the lowest counts, and none does where a lower way was left unjoined. Two sites that lead to one form and hop count once. The methods share their sites, so they can agree on a difference that is only the sites' scatter. At 14 sites of seven such defects in two compositions, r²SCAN's search was repeated with about twice the starts and paths. Two, of F and Cl in an O's place, found lower starts and hadn't ended. Of the others' 14 lowest barriers, eight stayed within 0.05 eV, and six fell, by 3 to 23%, so a lower hop is often missed. Converged again in cells four times as large, in r²SCAN at the lower cutoff, 13 barriers moved by 0.06 eV (root mean square; 4% of their mean), and one of them by about 20%. Another, which moves 26 atoms, didn't converge there. At the same structures, 94 r²SCAN barriers, none of them O₂'s, differed in VASP by 0.05 eV (root mean square; 4% of their mean), and the oxide ion's by 9%. Against the RPA at the same structures, 131 barriers of F, Cl, N₂ and the oxide ion differed by 8% in r²SCAN, 4% in HSE06, 5% in DD-PBE0 and 14% in HISS (root mean squares, over their mean of 1.3 eV). These defects' prefactors weren't tested, and nor was the harmonic approximation. We know of no measured barrier or rate that is surely this defect's, so these values are unchecked."], "members": [{"member": "In:Ga:Zn = 1:1:0, cooled at 10 K/ps", "note": "Over 8 of 8 sites, with a standard error of about 0.23.", "r²SCAN": 1.43, "HSE06": 1.46, "DD-PBE0": 1.49, "HISS": 1.61}, {"member": "In:Ga:Zn = 2:2:1, cooled at 10 K/ps", "note": "Over 8 of 8 sites, with a standard error of about 0.20.", "r²SCAN": 1.39, "HSE06": 1.41, "DD-PBE0": 1.42, "HISS": 1.48, "HSE06, relaxed": 1.41}, {"member": "In:Ga:Zn = 1:1:1, cooled at 10 K/ps", "note": "Over 14 of 16 sites, with a standard error of about 0.18.", "r²SCAN": 1.2, "HSE06": 1.21, "DD-PBE0": 1.22, "HISS": 1.27, "HSE06, relaxed": 1.21}, {"member": "In:Ga:Zn = 1:1:2, cooled at 30 K/ps", "note": "Over 8 of 8 sites, with a standard error of about 0.20.", "r²SCAN": 1.49, "HSE06": 1.52, "DD-PBE0": 1.53, "HISS": 1.6, "HSE06, relaxed": 1.52}, {"member": "In:Ga:Zn = 1:1:4, cooled at 10 K/ps", "note": "Over 6 of 6 sites, with a standard error of about 0.28.", "r²SCAN": 1.51, "HSE06": 1.54, "DD-PBE0": 1.55, "HISS": 1.64, "HSE06, relaxed": 1.54}], "agreement": {"margin": 0.39, "all methods": {"on_each_member's_sign": {"agree": 5, "disagree": 0}, "on_each_pair's_order": {"agree": 0, "disagree": 0, "too_close_to_tell": 10}}, "HSE06 against r²SCAN": {"on_each_member's_sign": {"agree": 5, "disagree": 0}, "on_each_pair's_order": {"agree": 0, "disagree": 0, "too_close_to_tell": 10}, "mean_difference": 0.024, "mean_absolute_difference_as_percent_of_the_mean_size": 1.7, "mean_absolute_difference_in_changes_between_members_as_percent_of_their_mean_size": null}, "DD-PBE0 against r²SCAN": {"on_each_member's_sign": {"agree": 5, "disagree": 0}, "on_each_pair's_order": {"agree": 0, "disagree": 0, "too_close_to_tell": 10}, "mean_difference": 0.038, "mean_absolute_difference_as_percent_of_the_mean_size": 2.7, "mean_absolute_difference_in_changes_between_members_as_percent_of_their_mean_size": null}, "HISS against r²SCAN": {"on_each_member's_sign": {"agree": 5, "disagree": 0}, "on_each_pair's_order": {"agree": 0, "disagree": 0, "too_close_to_tell": 10}, "mean_difference": 0.116, "mean_absolute_difference_as_percent_of_the_mean_size": 8.3, "mean_absolute_difference_in_changes_between_members_as_percent_of_their_mean_size": null}, "HSE06, relaxed against r²SCAN": {"on_each_member's_sign": {"agree": 4, "disagree": 0}, "on_each_pair's_order": {"agree": 0, "disagree": 0, "too_close_to_tell": 6}, "mean_difference": 0.0225, "mean_absolute_difference_as_percent_of_the_mean_size": 1.6, "mean_absolute_difference_in_changes_between_members_as_percent_of_their_mean_size": null}}}, {"quantity": "the mean over sites of log10 of the rate per second of the lowest hop found at charge −1 (Cl moves to another place), at 400 °C", "methods_and_checks": ["Plane-wave PAW DFT in our DFT code, in periodic amorphous cells of about 72 metal atoms that a learned potential quenched and r²SCAN relaxed. r²SCAN found the structures, and the hybrids are single points there. DD-PBE0 has 1/ε∞ of exact exchange, and HISS is a double range-separated hybrid. Each site is an O that was chosen at random, apart from its cell's others. \"HSE06, relaxed\" is no single point, but has each structure converged again in HSE06. At each charge DFT relaxed starting structures about the site. Where a first round of those gave a form of the wanted sort, with an even number of electrons, a learned potential proposed more. The lowest form of that sort was taken, which needn't be the lowest in the cell. Where hops were searched, it then settled, step by step, into any lower minimum that it reaches with its charge kept, either over less than 0.2 eV or, if that minimum is no hop away, by a way no higher than its lowest hop. The film wasn't annealed about it. Only the ion Cl⁻ was searched, between the film's atoms or in the place of an O that it pushes out. The first starts lay within about 3.5 Å of the chosen O, and were followed wherever they relaxed to. A hop moves the defect by over 1.5 Å, or changes which anions are bonded to each other. It keeps its charge all the way, and in r²SCAN has a barrier back of at least 0.15 eV. Ways on which the charge leaves for a band weren't aimed at, and don't count. A move of under 2.5 Å counts only if the ion both loses a metal and gains one. Changing places with an O was hardly searched. A hop may only cross the void that it's in, and leaving that can take several times as much, so the lowest doesn't show how mobile it is. A hop's barrier is r²SCAN's highest saddle over the start, with no zero-point energy or correction for images. Where it has several, those within 0.1 eV of that one were tested too, and some lower ones, as where its prefactor is large. Its rate adds the waiting time over any of them that lengthens the wait by a quarter or more in some method. An untested one may still be the slowest. A rate is along that one way, and counts no time in any minimum but the start. A hop's end may fall further. A single hop may be undone, so these aren't the activation energies of diffusion. A hop is a site's lowest of its sort in r²SCAN, even where the defect would sooner ionise. A site has no value where none of that sort was converged, and may have none where its search suggests a lower one, so those that have one needn't be typical. Nor has it one in a method in which the hop is shallow, with a filled level at its start or a counted saddle over the conduction edge or within 0.3 eV of it. Of a site's hops that end with the same sort of bonds among anions, only the lowest counts, and none does where a lower way was left unjoined. Rates are from harmonic transition-state theory with quantum modes and no thermal expansion, times Skodje and Truhlar's tunnelling factor for a parabolic barrier. A prefactor is one saddle's rate divided by exp(−barrier/kT), so it includes the zero-point energy, which the barrier leaves out. Every method's rate has r²SCAN's prefactor, in which any other mode within 15 cm⁻¹ of zero counts as 15. Two sites that lead to one form and hop count once. The methods share their sites, so they can agree on a difference that is only the sites' scatter. At 14 sites of seven such defects in two compositions, r²SCAN's search was repeated with about twice the starts and paths. Two, of F and Cl in an O's place, found lower starts and hadn't ended. Of the others' 14 lowest barriers, eight stayed within 0.05 eV, and six fell, by 3 to 23%, so a lower hop is often missed. Converged again in cells four times as large, in r²SCAN at the lower cutoff, 13 barriers moved by 0.06 eV (root mean square; 4% of their mean), and one of them by about 20%. Another, which moves 26 atoms, didn't converge there. At the same structures, 94 r²SCAN barriers, none of them O₂'s, differed in VASP by 0.05 eV (root mean square; 4% of their mean), and the oxide ion's by 9%. Against the RPA at the same structures, 131 barriers of F, Cl, N₂ and the oxide ion differed by 8% in r²SCAN, 4% in HSE06, 5% in DD-PBE0 and 14% in HISS (root mean squares, over their mean of 1.3 eV). These defects' prefactors weren't tested, and nor was the harmonic approximation. We know of no measured barrier or rate that is surely this defect's, so these values are unchecked."], "members": [{"member": "In:Ga:Zn = 1:1:0, cooled at 10 K/ps", "note": "Over 8 of 8 sites, with a standard error of about 1.66.", "r²SCAN": 2.5, "HSE06": 2.3, "DD-PBE0": 2.2, "HISS": 1.3}, {"member": "In:Ga:Zn = 2:2:1, cooled at 10 K/ps", "note": "Over 8 of 8 sites, with a standard error of about 1.65.", "r²SCAN": 2.0, "HSE06": 1.9, "DD-PBE0": 1.8, "HISS": 1.4, "HSE06, relaxed": 1.9}, {"member": "In:Ga:Zn = 1:1:1, cooled at 10 K/ps", "note": "Over 14 of 16 sites, with a standard error of about 1.42.", "r²SCAN": 3.7, "HSE06": 3.6, "DD-PBE0": 3.6, "HISS": 3.2, "HSE06, relaxed": 3.6}, {"member": "In:Ga:Zn = 1:1:2, cooled at 30 K/ps", "note": "Over 8 of 8 sites, with a standard error of about 1.24.", "r²SCAN": 1.7, "HSE06": 1.5, "DD-PBE0": 1.4, "HISS": 1.0, "HSE06, relaxed": 1.5}, {"member": "In:Ga:Zn = 1:1:4, cooled at 10 K/ps", "note": "Over 6 of 6 sites, with a standard error of about 2.08.", "r²SCAN": 0.8, "HSE06": 0.6, "DD-PBE0": 0.5, "HISS": -0.1, "HSE06, relaxed": 0.6}], "agreement": {"margin": 2.94, "all methods": {"on_each_member's_sign": {"agree": 1, "disagree": 0, "too_close_to_tell": 4}, "on_each_pair's_order": {"agree": 0, "disagree": 0, "too_close_to_tell": 10}}, "HSE06 against r²SCAN": {"on_each_member's_sign": {"agree": 1, "disagree": 0, "too_close_to_tell": 4}, "on_each_pair's_order": {"agree": 0, "disagree": 0, "too_close_to_tell": 10}, "mean_difference": -0.16, "mean_absolute_difference_as_percent_of_the_mean_size": null, "mean_absolute_difference_in_changes_between_members_as_percent_of_their_mean_size": null}, "DD-PBE0 against r²SCAN": {"on_each_member's_sign": {"agree": 1, "disagree": 0, "too_close_to_tell": 4}, "on_each_pair's_order": {"agree": 0, "disagree": 0, "too_close_to_tell": 10}, "mean_difference": -0.24, "mean_absolute_difference_as_percent_of_the_mean_size": null, "mean_absolute_difference_in_changes_between_members_as_percent_of_their_mean_size": null}, "HISS against r²SCAN": {"on_each_member's_sign": {"agree": 1, "disagree": 0, "too_close_to_tell": 4}, "on_each_pair's_order": {"agree": 0, "disagree": 0, "too_close_to_tell": 10}, "mean_difference": -0.78, "mean_absolute_difference_as_percent_of_the_mean_size": null, "mean_absolute_difference_in_changes_between_members_as_percent_of_their_mean_size": null}, "HSE06, relaxed against r²SCAN": {"on_each_member's_sign": {"agree": 1, "disagree": 0, "too_close_to_tell": 3}, "on_each_pair's_order": {"agree": 0, "disagree": 0, "too_close_to_tell": 6}, "mean_difference": -0.15, "mean_absolute_difference_as_percent_of_the_mean_size": null, "mean_absolute_difference_in_changes_between_members_as_percent_of_their_mean_size": null}}}, {"quantity": "the mean over sites of the formation energy at charge −1, in eV", "methods_and_checks": ["Plane-wave PAW DFT in our DFT code, in periodic amorphous cells of about 72 metal atoms that a learned potential quenched and r²SCAN relaxed. r²SCAN found the structures, and the hybrids are single points there. DD-PBE0 has 1/ε∞ of exact exchange, and HISS is a double range-separated hybrid. Each site is an O that was chosen at random, apart from its cell's others. \"HSE06, relaxed\" is no single point, but has each structure converged again in HSE06. At each charge DFT relaxed starting structures about the site. Where a first round of those gave a form of the wanted sort, with an even number of electrons, a learned potential proposed more. The lowest form of that sort was taken, which needn't be the lowest in the cell. Where hops were searched, it then settled, step by step, into any lower minimum that it reaches with its charge kept, either over less than 0.2 eV or, if that minimum is no hop away, by a way no higher than its lowest hop. The film wasn't annealed about it. Only the ion Cl⁻ was searched, between the film's atoms or in the place of an O that it pushes out. The first starts lay within about 3.5 Å of the chosen O, and were followed wherever they relaxed to. A formation energy has the Fermi level at the same method's conduction edge, counts Cl from ½Cl₂ at rest, and has Kumagai and Oba's correction for a charge's images. A site that has no such form, as one that traps nothing, has no value. Two sites that lead to one form count once. The methods share their sites, so they can agree on a difference that is only the sites' scatter. At 30 sites of ten such defects in three compositions, r²SCAN's search was repeated with up to twice the starts and other random shakes. Of their 55 forms, 51 kept their energy within 0.05 eV. The other four differed by 0.3 to 0.5 eV (20 to 35% of r²SCAN's mean gap), two each way, so a search can miss a lower form. In cells four times as large, relaxed again in r²SCAN at the lower cutoff and with no new search, 55 formation energies moved by 0.13 eV, and 39 levels by 0.12 (root mean squares; both about 9% of that gap). Those of charged added O, of two holes and of two trapped electrons moved by up to 0.5. At the same structures, 16 r²SCAN levels differed in VASP by 0.04 eV, and 47 formation energies by 0.08 (root mean squares; 3 and 6% of that gap). No energy or level of this defect in an amorphous film was compared with a measurement, so those and their trends with composition are unchecked. In crystals, the enthalpies of making ZnCl₂, GaCl₃ and InCl₃ from their metals' oxides and Cl₂, with O₂ given off, were compared with measured ones, at 298 K and with r²SCAN's harmonic modes. HSE06's were 0.06 eV off for each Cl (a root mean square; 25% of these small enthalpies), within our bar of 0.2 eV, r²SCAN's 28%, DD-PBE0's 24% and HISS's 9%. HSE06's changes between metals were off by 12% of the measured changes, within our bar of 50%. None has dispersion, which would lower these open crystals, so errors may cancel there. HSE06's gap of amorphous InGaZnO₄ is 21% under measured ones, and DD-PBE0's and HISS's are 8 to 9% over."], "members": [{"member": "In:Ga:Zn = 1:1:0, cooled at 10 K/ps", "note": "Over 8 of 8 sites, with a standard error of about 0.11. Hops were searched at 8 sites, which lets a form settle lower.", "r²SCAN": -0.57, "HSE06": -0.45, "DD-PBE0": -0.91, "HISS": -1.08, "HSE06, relaxed": -0.49}, {"member": "In:Ga:Zn = 2:2:1, cooled at 10 K/ps", "note": "Over 7 of 8 sites, with a standard error of about 0.21. Hops were searched at 8 sites, which lets a form settle lower.", "r²SCAN": -0.68, "HSE06": -0.57, "DD-PBE0": -1.04, "HISS": -1.15, "HSE06, relaxed": -0.61}, {"member": "In:Ga:Zn = 1:1:1, cooled at 10 K/ps", "note": "Over 15 of 16 sites, with a standard error of about 0.12. Hops were searched at 16 sites, which lets a form settle lower.", "r²SCAN": -0.85, "HSE06": -0.71, "DD-PBE0": -1.16, "HISS": -1.25, "HSE06, relaxed": -0.74}, {"member": "In:Ga:Zn = 1:1:2, cooled at 30 K/ps", "note": "Over 8 of 8 sites, with a standard error of about 0.13. Hops were searched at 7 sites, which lets a form settle lower.", "r²SCAN": -1.15, "HSE06": -1.05, "DD-PBE0": -1.53, "HISS": -1.63, "HSE06, relaxed": -1.08}, {"member": "In:Ga:Zn = 1:1:4, cooled at 10 K/ps", "note": "Over 6 of 6 sites, with a standard error of about 0.12. Hops were searched at 6 sites, which lets a form settle lower.", "r²SCAN": -1.3, "HSE06": -1.19, "DD-PBE0": -1.62, "HISS": -1.76, "HSE06, relaxed": -1.22}], "agreement": {"margin": 0.3, "all methods": {"on_each_member's_sign": {"agree": 5, "disagree": 0}, "on_each_pair's_order": {"agree": 5, "disagree": 0, "too_close_to_tell": 5}}, "HSE06 against r²SCAN": {"on_each_member's_sign": {"agree": 5, "disagree": 0}, "on_each_pair's_order": {"agree": 5, "disagree": 0, "too_close_to_tell": 5}, "mean_difference": 0.116, "mean_absolute_difference_as_percent_of_the_mean_size": 12.7, "mean_absolute_difference_in_changes_between_members_as_percent_of_their_mean_size": 4.7}, "DD-PBE0 against r²SCAN": {"on_each_member's_sign": {"agree": 5, "disagree": 0}, "on_each_pair's_order": {"agree": 5, "disagree": 0, "too_close_to_tell": 5}, "mean_difference": -0.342, "mean_absolute_difference_as_percent_of_the_mean_size": 37.6, "mean_absolute_difference_in_changes_between_members_as_percent_of_their_mean_size": 9.3}, "HISS against r²SCAN": {"on_each_member's_sign": {"agree": 5, "disagree": 0}, "on_each_pair's_order": {"agree": 5, "disagree": 0, "too_close_to_tell": 5}, "mean_difference": -0.464, "mean_absolute_difference_as_percent_of_the_mean_size": 51.0, "mean_absolute_difference_in_changes_between_members_as_percent_of_their_mean_size": 12.4}, "HSE06, relaxed against r²SCAN": {"on_each_member's_sign": {"agree": 5, "disagree": 0}, "on_each_pair's_order": {"agree": 5, "disagree": 0, "too_close_to_tell": 5}, "mean_difference": 0.082, "mean_absolute_difference_as_percent_of_the_mean_size": 9.0, "mean_absolute_difference_in_changes_between_members_as_percent_of_their_mean_size": 4.7}}}]}